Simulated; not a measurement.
{"formula": "Ir3Cu2", "space_group": "R-3m", "property": "relaxed structure and formation energy", "method": {"name": "r²SCAN", "program": "our DFT code", "known_error": "On alloys and other crystals with few anions or none in our tests, it missed measured formation enthalpies by 0.05 eV per atom and volumes by 1.5% on average. Its competing phases and elements may have used any of our builds. Put on one zero, their energies agreed within 0.13 meV per atom in nine of ten, but about one magnetic run in fifty ended in another state."}, "notes": ["A learned potential took the relaxation's first steps, and DFT finished it. No distortion of lower symmetry was looked for, except any that an order of spins or orbitals brings, so the crystal may be unstable against one.", "The values with spin–orbit coupling rest on a further run, with no atom moved and the spins started along c. All the others leave it out. In our tests on six compounds, our DFT code and VASP differed by 0.01 eV per atom on average in the coupling's effect on the formation energy.", "The hull is built from a list of measured and predicted phases of these elements, in the same method. Most of those were relaxed by a learned potential and then loosely by DFT, which in a few left the potential's cell as it was.", "In our tests the cohesive energies of 22 transition metals missed by 0.4 eV per atom on average, and a compound carries its elements' errors in proportion.", "The states at the Fermi level are averaged over about 0.1 eV.", "A label such as Ir1 counts that element's sites, in the structure's order.", "The formation energy is relative to fcc Ir and fcc Cu.", "Our list of phases has no other structure of this formula, so none was compared.", "The magnetic orders were compared without spin–orbit coupling, which is strong on Ir, and can change which is lowest."], "caution": "Some of these results are doubtful; see the notes after them.", "structure": {"cell": {"a": 2.686, "c": 32.04}, "sites": [["Ir", "3a", 0, 0, 0], ["Ir", "6c", 0, 0, 0.2007], ["Cu", "6c", 0, 0, 0.3993]], "relaxed_in": "r²SCAN", "before_relaxation": {"source": "a calculated one from the Alexandria database", "space_group": "R-3m", "cell": {"a": 2.709, "c": 32.407}, "sites": [["Ir", "3a", 0, 0, 0], ["Ir", "6c", 0, 0, 0.2006], ["Cu", "6c", 0, 0, 0.3993]]}}, "values": {"formation_energy_eV_per_atom": 0.073, "energy_above_hull_meV_per_atom": 73, "cohesive_energy_eV_per_atom": 5.76, "band_gap_eV": 0.0, "states_at_fermi_level_per_eV_per_atom": 0.77, "unenhanced_sommerfeld_coefficient_mJ_per_K2_per_mol_of_atoms": 1.82, "density_g_per_cm3": 17.51, "volume_Å3_per_atom": 13.35, "magnetic_order": "antiferromagnetic", "kind_of_order_is_decided_in_this_method": false, "net_moment_μB_per_formula_unit": 0.0, "formation_energy_with_spin_orbit_eV_per_atom": 0.061, "band_gap_with_spin_orbit_eV": 0.0, "states_at_fermi_level_with_spin_orbit_per_eV_per_atom": 0.77, "dimensions_of_bonding": 3, "is_polar": false, "nearest_neighbours_Å": {"Ir–Cu": 2.62}, "neighbours": {"Ir1": "6 Cu at 2.62 Å and 6 Ir at 2.69 Å [cuboctahedron]", "Ir2": "3 Cu at 2.64 Å and 9 Ir (3 at 2.68 and 6 at 2.69 Å) [cuboctahedron]", "Cu": "6 Ir (3 at 2.62 and 3 at 2.64 Å) and 6 Cu at 2.69 Å [cuboctahedron]"}, "lowest_mixture_of_other_formulas": [{"formula": "Ir", "share_of_atoms": 0.6}, {"formula": "Cu", "share_of_atoms": 0.4}], "energy_above_that_mixture_meV_per_atom": 73}, "notes_on_the_results": {"notes": ["The magnetic order is undecided, since the lowest states are too close to rank with confidence. DFT often gives a metal weak moments that the real one lacks, so this one's may not be real."]}, "run_times": {"relaxation_and_ground_state": ["The learned potential PET-MAD, first guess at the structure, which DFT may not use (5 atoms): 19 s on 4 vCPUs (AMD EPYC).", "Our DFT code, r²SCAN single point, 8 runs: from 8 s (5 atoms, 800 k-points, spin-polarised, light settings) to 38 s (5 atoms, 1,568 k-points, spin-polarised) on 4 vCPUs (Intel Xeon), summing to 2.5 min.", "Our DFT code, r²SCAN single point, 4 runs (spin-polarised): from 10 s (10 atoms, 784 k-points) to 36 s (20 atoms, 200 k-points, light settings) on 16 vCPUs, summing to 97 s.", "Our DFT code, r²SCAN relaxation, 3 runs (spin-polarised): from 11 s (5 atoms, 1,568 k-points, 4 steps) to 30 s (10 atoms, 784 k-points, 4 steps) on 16 vCPUs, summing to 61 s.", "Our DFT code, r²SCAN single point with band energies (10 atoms, 784 k-points, bands at 165 k-points, spin-polarised): 17 s on 16 vCPUs (AMD EPYC).", "Our DFT code, r²SCAN single point with density of states (10 atoms, 169 k-points, 1,352-point k-mesh for the density of states, spin-polarised): 11 s on 16 vCPUs (AMD EPYC).", "Our DFT code, r²SCAN+SOC single point with density of states (10 atoms, 169 k-points, 1,352-point k-mesh for the density of states): 34 s on 16 vCPUs (AMD EPYC).", "Together these used 70 vCPU-minutes."]}}